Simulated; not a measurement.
{"formula": "SmNiGa4", "space_group": "Cmcm", "property": "electric field gradients and quadrupole couplings", "method": {"name": "r²SCAN", "program": "our DFT code", "known_error": "In our tests on 74 crystals, 83 quadrupole couplings of various elements lay typically 10% from the measured ones, and within 25% four times in five, though small ones can be far off."}, "notes": ["The gradients are for atoms at rest. Vzz is the tensor's principal value of largest size. A coupling is the size of eQVzz/h, for the isotope's tabulated quadrupole moment Q (Stone, IAEA, INDC(NDS)-0833, 2021). A site's number counts its element's sites in the structure's order.", "The gradient at Ni is less sure than the known error says. In our repeats of gradients over 0.3 × 10²¹ V/m² that passed our other checks, our DFT code's and VASP's sizes differed by over a quarter at 17 of 48 sites of Ni and 12 of 44 of Ir, against 4% of all others.", "In our tests on five metals of lanthanides with 4f in the core, each relaxed in both codes, our DFT code's and VASP's gradients at atoms other than the lanthanide and Pt differed by up to a quarter, and small ones and their asymmetries by more.", "Any hyperfine field from the 4f moments of Sm is left out.", "The remaining notes are on the crystal's structure and ground state.", "Sm is calculated as trivalent, with its 4f electrons held in the core, so their moment and levels are left out. Its PAW file is pslibrary's, regenerated with an added f projector that was set by agreement with VASP."], "caution": "Some of these results are doubtful; see the notes after them.", "structure": {"cell": {"a": 4.1, "b": 15.404, "c": 6.535}, "sites": [["Sm", "4c", 0, 0.3843, 0.25], ["Ni", "4c", 0, 0.724, 0.25], ["Ga", "4a", 0, 0, 0], ["Ga", "4c", 0, 0.5742, 0.25], ["Ga", "8f", 0, 0.1883, 0.0529]], "relaxed_in": "r²SCAN", "starting_structure": "a calculated one from the Materials Project"}, "values": {"sites": {"Sm": {"Vzz_1e21_V_per_m2": null}, "Ni": {"Vzz_1e21_V_per_m2": -1.71, "asymmetry": 0.1, "isotope": "61Ni", "quadrupole_coupling_size_MHz": 6.69, "highest_NQR_line_MHz": 3.35}, "Ga1": {"Vzz_1e21_V_per_m2": 5.12, "asymmetry": 0.84, "Vzz_axis": "at 46° to its shortest bond (to Ga)", "isotope": "69Ga", "quadrupole_coupling_size_MHz": 21.2, "highest_NQR_line_MHz": 11.7}, "Ga2": {"Vzz_1e21_V_per_m2": -10.5, "asymmetry": 0.29, "Vzz_axis": "along b (towards a neighbouring Ni)", "isotope": "69Ga", "quadrupole_coupling_size_MHz": 43.3, "highest_NQR_line_MHz": 22.0}, "Ga3": {"Vzz_1e21_V_per_m2": 6.73, "asymmetry": 0.7, "Vzz_axis": "at 50° to its shortest bond (to Ni)", "isotope": "69Ga", "quadrupole_coupling_size_MHz": 27.8, "highest_NQR_line_MHz": 15.0}}}, "ground_state": {"method": "r²SCAN", "program": "our DFT code", "energy_above_hull_meV_per_atom": 18, "magnetic_order_without_4f_moments": "none"}, "notes_on_the_results": {"notes": ["In 10²¹ V/m², Vzz comes out as +7.87 (asymmetry 0.17) at Sm. That isn't given as a value, since the 4f electrons are frozen as a round shell, which leaves out their own gradient.", "By Löwdin's projections, Ga1's p orbital along the axis of Vzz holds 0.59 electrons, and the two across it 0.71 each on average; Ga2's p orbital along the axis of Vzz holds 0.80 electrons, and the two across it 0.62 each on average; Ga3's p orbital along the axis of Vzz holds 0.67 electrons, and the two across it 0.80 each on average. These counts move charge from anions to cations, so they compare only between sites with like neighbours, and to about 0.03 electron. In our tests an imbalance of under 0.2 electron followed the gradient poorly.", "At Ni, a coarser mesh of k-points may change the gradient by up to a quarter, or by 0.04 × 10²¹ V/m² where it is small.", "Where the asymmetry is near 1, Vzz's sign and axis say little."]}, "run_times": {"this_property": ["Our DFT code, r²SCAN single point with electric field gradients, 2 runs (12 atoms): 13 s (480 k-points) and 23 s (1,080 k-points) on 16 vCPUs (AMD EPYC).", "Our DFT code, r²SCAN single point (12 atoms, 480 k-points): 20 s on 16 vCPUs (AMD EPYC).", "Together these used 15 vCPU-minutes."]}}